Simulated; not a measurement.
{"formula": "InSnIBr4", "space_group": "C2/m", "property": "electric field gradients and quadrupole couplings", "method": {"name": "r²SCAN+rVV10", "program": "dft", "known_error": "In our tests on 74 crystals, 83 quadrupole couplings of various elements lay typically 10% from the measured ones, and within 25% four times in five, though small ones can be far off."}, "notes": ["The gradients are for atoms at rest. Vzz is the tensor's principal value of largest size. A coupling is the size of eQVzz/h, for the isotope's tabulated quadrupole moment Q (Stone, IAEA, INDC(NDS)-0833, 2021). A site's number counts its element's sites in the structure's order.", "Spin–orbit coupling is left out, which can move the gradients at and beside In, Sn and I. In our tests it moved some heavy elements' by next to nothing, and Bi's in Bi₂Se₃ by over half.", "The remaining notes are on the crystal's structure and ground state.", "The gap of a halide in r²SCAN+rVV10 is typically 25 to 35% too narrow, by our tests."], "caution": "Some of these results are doubtful; see the notes after them.", "structure": {"cell": {"a": 12.19, "b": 9.663, "c": 10.199, "beta": 111.15}, "sites": [["In", "4i", 0.1417, 0, 0.3502], ["Sn", "4i", 0.4357, 0, 0.7703], ["I", "4i", 0.3283, 0, 0.9873], ["Br", "4i", 0.1579, 0, 0.604], ["Br", "4i", 0.3549, 0, 0.3792], ["Br", "8j", 0.0214, 0.1952, 0.1995]], "relaxed_in": "r²SCAN+rVV10", "starting_structure": "a calculated one from the Alexandria database"}, "values": {"sites": {"In": {"Vzz_1e21_V_per_m2": -5.06, "asymmetry": 0.81, "isotope": "115In", "quadrupole_coupling_size_MHz": 94.5, "highest_NQR_line_MHz": 14.9}, "Sn": {"Vzz_1e21_V_per_m2": -9.66, "asymmetry": 0.9}, "I": {"Vzz_1e21_V_per_m2": -35.0, "asymmetry": 0.34, "isotope": "127I", "quadrupole_coupling_size_MHz": 582, "highest_NQR_line_MHz": 171}, "Br1": {"Vzz_1e21_V_per_m2": 33.8, "asymmetry": 0.3, "Vzz_axis": "towards a neighbouring In", "isotope": "79Br", "quadrupole_coupling_size_MHz": 252, "highest_NQR_line_MHz": 128}, "Br2": {"Vzz_1e21_V_per_m2": 37.7, "asymmetry": 0.1, "Vzz_axis": "towards a neighbouring In", "isotope": "79Br", "quadrupole_coupling_size_MHz": 282, "highest_NQR_line_MHz": 141}, "Br3": {"Vzz_1e21_V_per_m2": 35.4, "asymmetry": 0.42, "Vzz_axis": "towards a neighbouring In", "isotope": "79Br", "quadrupole_coupling_size_MHz": 265, "highest_NQR_line_MHz": 136}}}, "ground_state": {"method": "r²SCAN+rVV10", "program": "dft", "energy_above_hull_meV_per_atom": 92, "magnetic_order": "none"}, "notes_on_the_results": {"notes": ["By Löwdin's projections, Br1's p orbital along the axis of Vzz holds 1.58 electrons, and the two across it 1.88 each on average; Br2's p orbital along the axis of Vzz holds 1.57 electrons, and the two across it 1.91 each on average; Br3's p orbital along the axis of Vzz holds 1.56 electrons, and the two across it 1.88 each on average. These counts move charge from anions to cations, so they compare only between sites with like neighbours, and to about 0.03 electron. In our tests such counts followed large changes of a gradient, but not always those of about 10%.", "Where the asymmetry is near 1, Vzz's sign and axis say little."]}, "run_times": {"this_property": ["r²SCAN+rVV10 single point with electric field gradients (14 atoms, 75 k-points): 8 s on 16 vCPUs (Intel Xeon).", "r²SCAN+rVV10 single point (14 atoms, 75 k-points): 20 s on 16 vCPUs (Intel Xeon).", "Together these used 7.5 vCPU-minutes."]}}